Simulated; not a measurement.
{"material": "GaN with Sr on 4.17% of the cation sites and Hf on 4.17% of the cation sites, stress-free", "series": ["GaN with 2 X on cation sites and 2 Hf on cation sites, in a cell of 48 formula units, stress-free: the element X changes", "GaN with 2 Sr on cation sites and 2 X on cation sites, in a cell of 48 formula units, stress-free: the element X changes", "GaN with n Sr on cation sites and n Hf on cation sites, in a cell of 48 formula units, stress-free: the number n changes"], "method": "Plane-wave PAW DFT in our DFT code, with static nuclei, in a neutral periodic cell of 48 formula units, Ga44Sr2Hf2N48. Structures were searched with the learned potential PET-MAD, which also proposed the steps, and relaxed on r²SCAN+rVV10's forces at the k-point (¼, ¼, ¼). Values in r²SCAN, PBEsol and LDA are each relaxed again in that functional, on its own lattice, and HSE06's are single points on the r²SCAN+rVV10 structures. Energies, gaps and charges are taken on four k-points that include Γ, after a search for lower electronic states, which also tries spin in the main method, and in the others if the gap is narrow. A gap is between the last filled and the first empty level there, a defect's included. The smooth cutoff is centred at 570 eV, or 510 eV in HSE06. The cell's size and c/a are free, and it keeps its hexagonal shape. The cations are in one fixed quasi-random arrangement. Coordinations are Hoppe's effective ones, with their weighted bond lengths. The dopants' and vacancies' sites aren't searched again in the reversed state, so it can differ in energy. Uniform reversal is a climbing elastic band on which the columns of atoms along c are held in step. The atoms are otherwise free. A barrier is its top over the starting state. That top wasn't tested for a second unstable direction, so a lower way may lie beside it. The polarisation is half the charge that a reversal moves along c, by Berry phases. Those phases, and the images' and the reversed state's energies, are at (¼, ¼, ¼). The steepest slope is the field along c at which the band's own path would run downhill throughout. Nothing is relaxed in a field, so it only estimates the intrinsic coercive field. Real films switch by nuclei and moving walls, at lower fields. The free path holds no atoms, and its barrier depends on the cell's size. It was searched with PET-MAD, on which its way between the saddles rests. The other methods have only the saddle that is highest in the main one.", "known_errors": ["The checks against measurements give mean differences, for r²SCAN+rVV10 unless another method is named. Our marks were set beforehand. A value's is in brackets, and changes between compositions or stresses have to be within 50% of their size, with 80% going the right way.", "The polarisation, against the remanent one of AlScN, AlBN, AlYN, AlGdN, GaScN and ZnMgO films: 7% off on 15 values (mark 10%); the changes are 37% off; 6 of 6 go the right way. This met our marks.", "The steepest slope of a uniform reversal's energy against its polarisation, in stress-free cells, against alloy films' coercive fields: 4.0 times as large on 9 values (mark 50%). This missed our marks. In clamped AlScN it's 6 times. Films switch by nuclei and moving walls.", "That slope's relative changes, against those of coercive fields: the changes are 39% off; 12 of 14 go the right way. This met our marks.", "Barriers have no measured values. Other dopants weren't checked, nor the effects of vacancies.", "VASP's r²SCAN+rVV10 differs by 1% on 6 barriers (of 228 meV per formula unit on average).", "In undoped crystals, on 24 barriers (of 409 meV per formula unit on average), the differences from the RPA are 3% for r²SCAN+rVV10, 4% for r²SCAN, 8% for PBEsol, 4% for LDA and 2% for HSE06.", "The free path is searched twice, the second time harder, and the lower sound one is kept. ", "Our DFT code warns that the Berry phases' mesh is coarse, but 2×2×4 k-points changed 7 polarisations by 0.2% at most.", "Another quasi-random arrangement of the dopants changed 12 uniform barriers by 4% on average, and 19 meV per formula unit at most."], "starting_state": {"r²SCAN+rVV10": {"a_A": 3.227, "c_A": 5.217, "c_over_a": 1.617, "mean_u": 0.3786, "least_and_most_buckling_of_a_column_A": [0.41, 0.71], "volume_per_cation_site_A3": 23.52, "by_element": {"Ga": {"coordination": 4.0, "bond_A": 1.951, "bader_charge_e": 1.66}, "Sr": {"coordination": 4.0, "bond_A": 2.367, "bader_charge_e": 1.44}, "Hf": {"coordination": 4.0, "bond_A": 2.042, "bader_charge_e": 2.35}, "N": {"coordination": 3.9, "bond_A": 1.956, "bader_charge_e": -1.68}}}, "gap_eV": {"r²SCAN+rVV10": 1.97, "HSE06": 2.9}}, "uniform_reversal": {"by the layered hexagonal structure": {"motion": "Each buckled layer flattens, and buckles the other way.", "barrier_meV_per_formula_unit": {"r²SCAN+rVV10": 430.0, "r²SCAN": 436.0, "PBEsol": 405.2, "LDA": 420.7, "HSE06": 431.5}, "polarisation_uC_per_cm2": {"r²SCAN+rVV10": 128.9, "r²SCAN": 128.3, "PBEsol": 128.6, "LDA": 131.2}, "steepest_slope_as_a_field_there_and_back_MV_per_cm": {"r²SCAN+rVV10": [36.8, 35.7], "r²SCAN": [35.8, 34.5], "PBEsol": [35.3, 34.3], "LDA": [37.0, 35.9]}, "reversed_state's_energy_meV_per_formula_unit": {"r²SCAN+rVV10": 6.7, "r²SCAN": 6.4, "PBEsol": 6.0, "LDA": 6.4}, "r²SCAN+rVV10": {"anions'_mean_travel_against_the_cations_A": 1.268, "effective_charge_of_an_anion_over_that_travel_e": -2.98, "images": {"charge_switched_uC_per_cm2": [0.0, 6.2, 16.8, 34.3, 60.2, 92.7, 129.3, 165.3, 197.4, 223.2, 240.7, 251.5, 257.8], "energy_meV_per_formula_unit": [0.0, 20.0, 76.9, 165.6, 279.6, 386.1, 430.4, 387.1, 282.8, 169.2, 81.7, 25.9, 6.7], "largest_force_left_eV_per_A": 0.06}}, "top": {"r²SCAN+rVV10": {"a_A": 3.359, "c_A": 4.72, "c_over_a": 1.405, "mean_u": 0.5003, "least_and_most_buckling_of_a_column_A": [-0.01, 0.0], "volume_per_cation_site_A3": 23.06, "by_element": {"Ga": {"coordination": 3.6, "bond_A": 1.951, "bader_charge_e": 1.69}, "Sr": {"coordination": 4.7, "bond_A": 2.35, "bader_charge_e": 1.41}, "Hf": {"coordination": 4.6, "bond_A": 2.096, "bader_charge_e": 2.39}, "N": {"coordination": 3.5, "bond_A": 1.957, "bader_charge_e": -1.71}}}, "gap_eV": {"r²SCAN+rVV10": 1.73, "HSE06": 2.53}}}}, "lowest_free_path_found": {"search": "PET-MAD relaxed 10 paths, towards 1 reversed state. The one that was kept, by its r²SCAN+rVV10 top, began as the route by the layered hexagonal structure, taken by single columns. It has 20 high summits in PET-MAD, of which r²SCAN+rVV10 refined 2.", "barrier_meV_per_formula_unit": {"r²SCAN+rVV10": 103.2, "r²SCAN": 97.7, "PBEsol": 97.0, "LDA": 103.5, "HSE06": 95.0}, "r²SCAN+rVV10": {"barrier_eV_per_cell": 4.95, "barrier_over_the_lowest_uniform_one": 0.24, "columns_at_the_top": {"under a fifth of the way": 7, "on their way": 1, "over four fifths of the way": 16}}, "top": {"r²SCAN+rVV10": {"a_A": 3.239, "c_A": 5.291, "c_over_a": 1.634, "mean_u": 0.5442, "least_and_most_buckling_of_a_column_A": [-0.69, 0.77], "volume_per_cation_site_A3": 24.03, "by_element": {"Ga": {"coordination": 3.9, "bond_A": 1.947, "bader_charge_e": 1.66}, "Sr": {"coordination": 4.3, "bond_A": 2.411, "bader_charge_e": 1.45}, "Hf": {"coordination": 4.0, "bond_A": 2.048, "bader_charge_e": 2.36}, "N": {"coordination": 3.8, "bond_A": 1.952, "bader_charge_e": -1.68}}}, "gap_eV": {"r²SCAN+rVV10": 1.66, "HSE06": 2.58}}}, "changes": {"from": "GaN, stress-free", "the barrier to uniform reversal by the layered hexagonal structure, in meV per formula unit": {"r²SCAN+rVV10": -60.2, "r²SCAN": -59.4, "PBEsol": -62.9, "LDA": -66.3, "HSE06": -58.2, "methods_agree_on_the_sign": "yes"}, "the barrier on the lowest free path found, in meV per formula unit": {"r²SCAN+rVV10": -23.0, "r²SCAN": -22.3, "PBEsol": -21.5, "LDA": -23.1, "HSE06": -21.4, "methods_agree_on_the_sign": "yes"}, "the polarisation that reverses by the layered hexagonal structure, in μC/cm²": {"r²SCAN+rVV10": -5.3, "r²SCAN": -5.2, "PBEsol": -5.1, "LDA": -5.4, "methods_agree_on_the_sign": "yes"}}, "r²SCAN+rVV10_structure_at_the_top_by_the_layered_hexagonal_structure": {"cell_A": [[10.077, 0.0, 0.0], [0.0, 11.636, 0.0], [0.0, 0.0, 9.44]], "fractional_positions": {"Ga": "0.0014 0.0011 0.9732; 0.1661 0.2503 0.9721; 0.0003 0.1681 0.2154; 0.1628 0.4179 0.2093; 0.9944 0.0014 0.4657; 0.1590 0.2567 0.4665; 0.0000 0.1679 0.7240; 0.1605 0.4167 0.7269; 0.9981 0.5001 0.9710; 0.1631 0.7517 0.9702; 0.0021 0.6656 0.2163; 0.1635 0.9156 0.2202; 0.9899 0.4992 0.4675; 0.1578 0.7473 0.4678; 0.0003 0.6636 0.7224; 0.1607 0.9158 0.7182; 0.3312 0.9979 0.9707; 0.5006 0.2435 0.9731; 0.3317 0.1705 0.2138; 0.5024 0.4134 0.2142; 0.5062 0.2520 0.4670; 0.3286 0.1616 0.7263; 0.3324 0.5018 0.9663; 0.4998 0.7517 0.9605; 0.3297 0.6697 0.2101; 0.4988 0.9183 0.2207; 0.5048 0.7479 0.4802; 0.3263 0.6723 0.7259; 0.5027 0.9173 0.7210; 0.6678 0.9969 0.9713; 0.8329 0.2473 0.9722; 0.6673 0.1636 0.2156; 0.8339 0.4115 0.2149; 0.6736 0.9981 0.4693; 0.8327 0.2470 0.4675; 0.6713 0.1563 0.7247; 0.8408 0.4139 0.7251; 0.6715 0.5013 0.9615; 0.8375 0.7532 0.9639; 0.8367 0.9202 0.2165; 0.6756 0.4997 0.4798; 0.8374 0.7540 0.4753; 0.6747 0.6735 0.7213; 0.8391 0.9191 0.7229", "Sr": "0.3324 0.0057 0.4702; 0.5041 0.4100 0.7268", "Hf": "0.3281 0.5017 0.4651; 0.6684 0.6674 0.2189", "N": "0.0000 0.0048 0.2133; 0.1628 0.2525 0.2104; 0.0004 0.1660 0.4749; 0.1496 0.4188 0.4613; 0.0007 0.0025 0.7259; 0.1664 0.2521 0.7281; 0.9989 0.1678 0.9645; 0.1681 0.4192 0.9757; 0.9966 0.5010 0.2103; 0.1645 0.7473 0.2134; 0.9954 0.6614 0.4744; 0.1383 0.9038 0.4595; 0.0002 0.4982 0.7283; 0.1621 0.7524 0.7248; 0.9981 0.6662 0.9643; 0.1635 0.9152 0.9795; 0.3333 0.0005 0.2040; 0.5018 0.2479 0.2106; 0.3312 0.2038 0.4638; 0.5120 0.4193 0.4569; 0.3268 0.9945 0.7376; 0.5019 0.2151 0.7293; 0.3303 0.1666 0.9772; 0.4992 0.4189 0.9853; 0.3318 0.5018 0.2293; 0.4922 0.7535 0.2164; 0.3321 0.6774 0.4665; 0.5268 0.9044 0.4808; 0.3080 0.5128 0.7041; 0.5014 0.7453 0.7237; 0.3329 0.6671 0.9702; 0.5009 0.9154 0.9604; 0.6662 0.9965 0.2125; 0.8347 0.2471 0.2234; 0.6672 0.1631 0.4616; 0.8325 0.4125 0.4659; 0.6741 0.9941 0.7286; 0.8308 0.2489 0.7166; 0.6703 0.1638 0.9789; 0.8338 0.4128 0.9741; 0.6700 0.4942 0.2144; 0.8437 0.7545 0.2221; 0.6715 0.6646 0.4607; 0.8348 0.9179 0.4645; 0.6970 0.5157 0.7274; 0.8383 0.7552 0.7170; 0.6695 0.6702 0.9790; 0.8360 0.9161 0.9751"}}, "run_times": ["one route's r²SCAN+rVV10 relaxations and elastic bands in our DFT code, with starts and steps from PET-MAD (96 atoms): 897 s on 8 vCPUs (AMD EPYC 9755).", "a search for paths with PET-MAD, and its r²SCAN+rVV10 saddles in our DFT code, 2 runs (96 atoms): 2,528 to 6,253 s each on 16 vCPUs (AMD EPYC 9755, Intel Xeon 6975P-C).", "r²SCAN+rVV10 single points in our DFT code, with a search for lower electronic states and Bader charges (96 atoms): 944 s on 8 vCPUs (AMD EPYC 9755).", "the phases, bands and saddle relaxed again in r²SCAN, in our DFT code, with steps from PET-MAD (96 atoms): 860 s on 8 vCPUs (AMD EPYC 9755).", "r²SCAN single points in our DFT code, with a search for lower electronic states (96 atoms): 514 s on 8 vCPUs (AMD EPYC 9755).", "the phases, bands and saddle relaxed again in PBEsol, in our DFT code, with steps from PET-MAD (96 atoms): 411 s on 8 vCPUs (AMD EPYC 9755).", "PBEsol single points in our DFT code, with a search for lower electronic states (96 atoms): 187 s on 8 vCPUs (AMD EPYC 9755).", "the phases, bands and saddle relaxed again in LDA, in our DFT code, with steps from PET-MAD (96 atoms): 386 s on 8 vCPUs (AMD EPYC 9755).", "LDA single points in our DFT code, with a search for lower electronic states (96 atoms): 219 s on 8 vCPUs (AMD EPYC 9755).", "HSE06 single points in our DFT code, with a search for lower electronic states (96 atoms): 65 s on one H100.", "r²SCAN+rVV10 single points in our DFT code, with a search for lower electronic states and Berry phases (96 atoms): 832 s on 8 vCPUs (AMD EPYC 9755).", "r²SCAN single points in our DFT code, with a search for lower electronic states and Berry phases (96 atoms): 670 s on 8 vCPUs (AMD EPYC 9755).", "PBEsol single points in our DFT code, with a search for lower electronic states and Berry phases (96 atoms): 195 s on 8 vCPUs (AMD EPYC 9755).", "LDA single points in our DFT code, with a search for lower electronic states and Berry phases (96 atoms): 195 s on 8 vCPUs (AMD EPYC 9755)."]}